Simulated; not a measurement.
{"formula": "CoRuIr", "space_group": "Cmcm", "property": "electric field gradients and quadrupole couplings", "method": {"name": "r²SCAN", "program": "dft", "known_error": "These runs use the DFT code's usual PAW data, as the ground state did."}, "notes": ["The gradients are for atoms at rest. Vzz is the tensor's principal value of largest size. A coupling is the size of eQVzz/h, for the isotope's tabulated quadrupole moment Q (Stone, IAEA, INDC(NDS)-0833, 2021).", "Spin–orbit coupling is left out, which can move the gradients at and beside Ir. In our tests it moved some heavy elements' by next to nothing, and Bi's in Bi₂Se₃ by over half.", "The gradients are those of the magnetic state, whose order, uneven filling of the orbitals or slight distortion can give a site a gradient or an asymmetry that the structure's symmetry forbids. Where it makes a site's atoms differ, the largest is given. An NQR line leaves out the hyperfine field of that order, which would split it.", "The remaining notes are on the crystal's structure and ground state.", "r²SCAN puts the magnetic metals Cr, Fe and Co too low in energy beside many of their compounds, so one that has been made can seem unstable, most of all where that element is among its competing phases.", "r²SCAN can give a metal moments that are too large, or that the real one lacks, and can choose the wrong order."], "caution": "Some of these results are doubtful; see the notes after them.", "values": {"sites": {"Co": {"Vzz_1e21_V_per_m2": -1.58, "asymmetry": 0.01, "isotope": "59Co", "quadrupole_coupling_size_MHz": 16.1, "highest_NQR_line_MHz": 3.44}, "Ru": {"Vzz_1e21_V_per_m2": 1.34, "asymmetry": 0.69, "isotope": "101Ru", "quadrupole_coupling_size_MHz": 14.9, "highest_NQR_line_MHz": 4.16}, "Ir": {"Vzz_1e21_V_per_m2": 2.58, "asymmetry": 0.26, "Vzz_axis": "along b", "isotope": "191Ir", "quadrupole_coupling_size_MHz": 51.0, "highest_NQR_line_MHz": 25.8}}}, "structure": {"cell": {"a": 2.677, "b": 13.66, "c": 4.261}, "sites": [["Co", "4c", 0, 0.2232, 0.25], ["Ru", "4c", 0, 0.5587, 0.25], ["Ir", "4c", 0, 0.8846, 0.25]], "relaxed_in": "r²SCAN", "starting_structure": "a calculated one from the Alexandria database"}, "ground_state": {"method": "r²SCAN", "program": "dft", "energy_above_hull_meV_per_atom": 86, "magnetic_order": "antiferromagnetic"}, "notes_on_the_results": {"notes": ["At Ir, a coarser mesh of k-points changes the gradient by 11%.", "By Löwdin's projections in the DFT code, Ir's d orbitals hold 7.88 electrons, and dxy + dx²−y² − (dxz + dyz)/2 − dz² is −0.09, with z along the axis of Vzz. These counts move charge from anions to cations, so they compare only between sites with like neighbours, and to about 0.03 electron. A positive imbalance makes Vzz more positive, but uneven p orbitals, which aren't counted, often outweigh it.", "The gradient at Ir is less sure than the known error says.", "At Co and Ru, a coarser mesh of k-points may change the gradient by up to a quarter, or by 0.04 × 10²¹ V/m² where it is small."]}, "run_times": {"this_property": ["r²SCAN single point with electric field gradients (12 atoms, 1,188 k-points, spin-polarised): 47 s on 16 vCPUs (Intel Xeon).", "r²SCAN single point with electric field gradients on a coarser k-mesh as a check (12 atoms, 594 k-points, spin-polarised): 2.7 min on 4 vCPUs (Intel Xeon).", "r²SCAN single point (12 atoms, 560 k-points, spin-polarised): 59 s on 16 vCPUs (Intel Xeon).", "Together these used 39 vCPU-minutes."]}}